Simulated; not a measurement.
{"formula": "Li2MgPt2O6", "space_group": "C2/m", "property": "band gap", "method": {"name": "HSE06, without phonons or spin–orbit coupling, but for the values that name the coupling", "program": "dft", "known_error": "We have no test on such crystals, and in our tests on nine compounds of Pd, Pt or Ir without moments, none an oxide, fluoride or chloride, HSE06 missed the measured gap by 0.3 eV on average, either way."}, "notes": ["If this gap lies between the filled and the empty d levels of Pt, excitations within that shell can absorb light far below it.", "HSE06's band edges were sought on its k-mesh, at points where the ground state's bands lie at or near their edges, and where its own levels pointed to a narrower gap. So a place that symmetry doesn't fix is usually taken from those bands, and is only rough.", "The change that spin–orbit coupling makes to the gap is from HSE06 made self-consistent with it.", "Coordinates of k are in the reciprocal axes of the conventional cell."], "structure": {"cell": {"a": 5.235, "b": 9.162, "c": 5.158, "beta": 110.84}, "sites": [["Li", "4g", 0, 0.1713, 0], ["Mg", "2c", 0, 0, 0.5], ["Pt", "4h", 0, 0.3356, 0.5], ["O", "4i", 0.2526, 0, 0.2824], ["O", "8j", 0.2454, 0.1755, 0.7208]], "relaxed_in": "r²SCAN", "starting_structure": "a calculated one from the Alexandria database"}, "values": {"band_gap_eV": 3.75, "gap_type": "indirect", "valence_top_at": "zone-boundary point k = (0, 1, 0)", "conduction_bottom_at": "near k = (0.23, 1, 0.32)", "least_direct_gap_eV": 4.01, "least_direct_gap_at": "near k = (0.15, 0.97, 0.36)", "band_gap_with_spin_orbit_eV": 3.71, "least_direct_gap_with_spin_orbit_eV": 3.89}, "ground_state": {"method": "r²SCAN", "program": "dft", "energy_above_hull_meV_per_atom": 38, "band_gap_eV": 2.43, "band_gap_with_spin_orbit_eV": 2.35, "magnetic_order": "none"}, "run_times": {"this_property": ["HSE06 single point with band energies, 2 runs (11 atoms): 13 s (36 k-points, bands at 2 k-points) and 19 s (100 k-points, bands at 8 k-points) on 16 vCPUs (Intel Xeon).", "HSE06+SOC single point with band energies (11 atoms, 36 k-points, bands at 2 k-points): 24 s on 16 vCPUs (AMD EPYC).", "Together these used 15 vCPU-minutes."]}}